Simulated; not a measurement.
{"formula": "Ta4MoSe9S", "space_group": "R3m", "property": "orbital make-up of the electronic states", "method": {"name": "r²SCAN+rVV10, with Löwdin's projections of the states", "program": "our DFT code", "known_error": "In our tests on 61 crystals, our DFT code and VASP agreed within 0.05 eV on a centre and 1 point on a share nine times in ten, but another choice of orbitals often changes a share by 10 to 60% of itself, and typically moves a centre by 0.1 eV, or by 0.3 for an early metal's d and 0.7 for a metal's p."}, "notes": ["Our DFT code projects the states on free atoms' orbitals, made orthogonal by Löwdin's method, and our own script averages over energy, so counts and shares are approximate.", "A shell's centre is the mean energy of the middle 80% of its filled states, over all its element's atoms, and its marks are the means around their 10% and 90% points. Its count includes its share of the bonds, so a formally empty shell has one too.", "Energies are from the Fermi level, and states are counted down to −17 eV. A shell may have gaps between its marks, so its centre is a mean and needn't be a level. Weight in a distant band can pull a mark far out, and the centre too.", "Densities of states are of both spins, and are converged to about 5%, except beside narrow peaks and in dips. Those at the Fermi level are averaged over about 0.1 eV, so beside a steep edge they take in its tail.", "The rest of the states lies in shells that aren't named, such as most elements' outer s, or in no orbital, as between the atoms. Most metals' empty p shells aren't projected on, so their neighbours' counts and shares take in part of that weight.", "These states are calculated without spin–orbit coupling, which would split Se 4p and Ta 5d.", "The remaining notes are on the crystal's structure and ground state.", "The magnetic orders were compared without spin–orbit coupling, which is strong on Ta, and can change which is lowest."], "caution": "The crystal's structure or ground state is in some doubt; see the notes after the results.", "values": {"filled_shells": {"Ta 5d": {"electrons_per_atom": 3.9, "centre_eV": null, "lower_mark_eV": null, "upper_mark_eV": -0.5}, "Mo 4d": {"electrons_per_atom": 5.2, "centre_eV": -2.86, "lower_mark_eV": null, "upper_mark_eV": -0.8}, "Se 4p": {"electrons_per_atom": 4.3, "centre_eV": -3.2, "lower_mark_eV": -5.4, "upper_mark_eV": -1.3}, "S 3p": {"electrons_per_atom": 4.4, "centre_eV": -3.59, "lower_mark_eV": -5.6, "upper_mark_eV": -1.5}}, "states_at_the_fermi_level_per_eV_per_atom": 0.4, "mean_states_per_eV_per_atom_in_ranges_from_the_fermi_level": {"−1.5 to 0 eV": 0.48, "−0.3 to 0 eV": 0.3, "0 to 0.3 eV": 0.42, "0 to 1.5 eV": 0.22}, "shares_at_the_fermi_level_percent": {"Ta 5d": 71, "Se 4p": 18, "S 3p": 3, "Mo 4d": 1, "the rest": 7}, "states_at_the_fermi_level_per_eV_per_atom_of_its_element": {"Ta 5d": 1.07, "Mo 4d": 0.058, "Se 4p": 0.12, "S 3p": 0.19}}, "structure": {"cell": {"a": 3.414, "c": 96.698}, "sites": [["Ta", "3a", 0, 0, 0], ["Ta", "3a", 0, 0, 0.2002], ["Ta", "3a", 0, 0, 0.4007], ["Ta", "3a", 0, 0, 0.7989], ["Mo", "3a", 0, 0, 0.6], ["Se", "3a", 0, 0, 0.1498], ["Se", "3a", 0, 0, 0.316], ["Se", "3a", 0, 0, 0.3507], ["Se", "3a", 0, 0, 0.5162], ["Se", "3a", 0, 0, 0.5509], ["Se", "3a", 0, 0, 0.7167], ["Se", "3a", 0, 0, 0.7514], ["Se", "3a", 0, 0, 0.9166], ["Se", "3a", 0, 0, 0.9501], ["S", "3a", 0, 0, 0.1167]], "relaxed_in": "r²SCAN+rVV10", "starting_structure": "a calculated one, made by putting other elements into a structure from the Materials Project or the Crystallography Open Database and relaxing it with the learned potential PET-OMat"}, "ground_state": {"method": "r²SCAN+rVV10", "program": "our DFT code", "energy_above_hull_meV_per_atom": 12, "magnetic_order": "ferromagnetic", "kind_of_order_is_decided_in_this_method": false}, "notes_on_the_results": {"notes": ["Part of Ta 5d lies far down, among the s bands, which pull its lower mark down to −9.0 eV, and can pull its centre too, which comes out at −3.08 eV, so neither is given as a value.", "Part of Mo 4d lies far down, among the s bands, which pull its lower mark down to −7.2 eV, so that isn't given as a value.", "Within 1.5 eV of the Fermi level the density of states, per eV and atom and averaged over about 0.1 eV, is highest (0.91) at the lower end of that range. Within 1.5 eV of the Fermi level it is lowest (0.081) at +1.15 eV.", "The remaining notes are on the crystal's structure and ground state.", "The magnetic order is undecided, since the lowest states are too close to rank with confidence. DFT often gives a metal weak moments that the real one lacks, so this one's may not be real."]}, "run_times": {"this_property": ["Our DFT code, r²SCAN+rVV10 single point with density of states (15 atoms, 12×12×12 k-mesh, 22×22×22 k-mesh for the density of states, spin-polarised): 22 min on 16 vCPUs (AMD EPYC).", "Our DFT code, r²SCAN+rVV10 single point with density of states (15 atoms, 18×18×18 k-mesh, 22×22×22 k-mesh for the density of states, spin-polarised): 20 min on 32 vCPUs (AMD EPYC).", "Together these used 17 vCPU-hours."]}}